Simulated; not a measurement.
{"formula": "C14H14CuN4O8", "space_group": "P-1", "property": "surface energy and band edges", "of": {"face": "(0 2 -1)", "termination": "H (out of 3 H), with O at 0.39 Å, 2 H (out of 3 H) at 0.67 Å and C at 1.09 Å beneath it as cut"}, "method": {"name": "r²SCAN+rVV10 on a slab, with HSE06 for the band edges that are marked so", "program": "dft"}, "notes": ["The cut isn't flat, but goes round some atoms.", "The cut breaks 1.9 Cu–O (1.93 Å) bonds per nm², for the two new faces together.", "The slab is bare and stoichiometric. A learned potential (PET-OMat) chose its cut and starting positions, from which r²SCAN+rVV10 relaxed it, with its middle held.", "The remaining notes are on the crystal's structure and ground state.", "r²SCAN binds monovalent Cu in oxides too weakly against divalent Cu and the metal, by about 0.1 eV for each Cu atom in our test against measurement. So it makes Cu₂O unstable against CuO and Cu, though the real one is stable.", "Without a U, the gap in r²SCAN+rVV10 of a compound with moments on an open d shell can be several times too narrow.", "r²SCAN+rVV10 can choose the wrong magnetic order, or give one to a crystal that really has none."], "caution": "Some of these results are doubtful; see the notes after them.", "structure": {"cell": {"a": 7.119, "b": 7.544, "c": 8.437, "alpha": 111.13, "beta": 95.04, "gamma": 116.99}, "sites": [["Cu", "1a", 0, 0, 0], ["C", "2i", 0.1849, 0.8197, 0.7666], ["C", "2i", 0.2164, 0.4227, 0.0155], ["C", "2i", 0.3048, 0.7124, 0.4204], ["C", "2i", 0.3371, 0.7294, 0.7257], ["C", "2i", 0.3635, 0.6757, 0.1307], ["C", "2i", 0.3641, 0.2278, 0.5948], ["C", "2i", 0.379, 0.2211, 0.4337], ["O", "2i", 0.0568, 0.8036, 0.6467], ["O", "2i", 0.0992, 0.3519, 0.8645], ["O", "2i", 0.2035, 0.9032, 0.9333], ["O", "2i", 0.2333, 0.3069, 0.089], ["N", "2i", 0.4143, 0.7421, 0.5734], ["N", "2i", 0.4381, 0.7326, 0.3175], ["H", "2i", 0.1402, 0.6817, 0.3858], ["H", "2i", 0.2316, 0.2056, 0.6537], ["H", "2i", 0.2697, 0.752, 0.1141], ["H", "2i", 0.2466, 0.5554, 0.7018], ["H", "2i", 0.2617, 0.1972, 0.3269], ["H", "2i", 0.4834, 0.8209, 0.8402], ["H", "2i", 0.5082, 0.74, 0.0854]], "relaxed_in": "r²SCAN+rVV10", "starting_structure": "a measured one from the Crystallography Open Database", "slab": {"atoms": 246, "thickness_A": 20.1, "surface_cell": {"a": 7.12, "b": 15.19, "gamma": 98.4}}}, "values": {"surface_energy_J_per_m2": null, "ionisation_energy_eV": null, "electron_affinity_eV": null}, "ground_state": {"method": "r²SCAN+rVV10", "program": "dft", "energy_above_hull_meV_per_atom": 216, "magnetic_order": "ferromagnetic", "kind_of_order_is_decided_in_this_method": false}, "notes_on_the_results": {"notes": ["The slab, or the cell that it's set against, may not have kept the crystal's state of spins and orbitals, since the slab has under a quarter of that cell's gap. So its figures are unreliable, and none is given as a value.", "The remaining notes are on the crystal's structure and ground state.", "The magnetic order is undecided, since the lowest states are too close to rank with confidence. The spins lie 7.1 Å or more apart and hardly couple, so they would be paramagnetic at all but the lowest temperatures.", "The gap depends on the order: in r²SCAN+rVV10 and on the same k-points, another state, with opposed spins and no net moment, has a gap that is 0.07 eV wider."], "on_the_method": {"known_error": "None applies, since it gives no value."}}, "run_times": {"this_property": ["The learned potential PET-OMat, first guess at the structure, which DFT may not use (41 atoms): 22 s on 4 vCPUs (Intel Xeon).", "The learned potential PET-OMat, screening and relaxations of candidate slabs, 4 runs: from 6.2 min (at most 96 atoms, 1 face) to 19 min (at most 200 atoms, 10 faces) on 16 vCPUs (AMD EPYC), summing to 43 min.", "r²SCAN+rVV10 relaxation in a fixed cell, 6 runs (spin-polarised, cell with vacuum): from 75 s (82 atoms, 6 k-points, 18 steps) to 20 min (246 atoms, 8 k-points, 10 steps) on 16 vCPUs, summing to 30 min.", "r²SCAN+rVV10 single point, 12 runs (spin-polarised): from 7 s (41 atoms, 36 k-points) to 5.1 min (246 atoms, 8 k-points, cell with vacuum) on 16 vCPUs, summing to 14 min.", "r²SCAN+rVV10 single point with band energies, 4 runs (spin-polarised): from 11 s (41 atoms, 3×3×3 k-mesh, bands at 1 k-point) to 5.5 min (246 atoms, 8 k-points, bands at 17 k-points, cell with vacuum) on 16 vCPUs, summing to 9.6 min.", "HSE06 single point with band energies (41 atoms, 3×3×3 k-mesh, bands at 4 k-points, spin-polarised): 43 s on 16 vCPUs (AMD EPYC).", "HSE06 single point, 3 runs (spin-polarised, cell with vacuum): from 91 s (82 atoms, 4 k-points) to 14 min (164 atoms, 6 k-points) on 16 vCPUs, summing to 19 min.", "Together these used 31 vCPU-hours.", "These runs were for 3 cuts of its faces together."]}}